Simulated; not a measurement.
{"formula": "DyCrO4", "space_group": "I4_122", "property": "relaxed structure and formation energy", "method": {"name": "r²SCAN+U (U = 1 eV on Cr)", "program": "our DFT code", "known_error": "On oxides and halides with a U in our tests, it missed measured formation enthalpies by 0.03 eV per atom and volumes by 1% on average. Its competing phases and elements may have used one too. Put on one zero, their energies agreed within 0.13 meV per atom in nine of ten, but about one magnetic run in fifty ended in another state."}, "notes": ["The hull is built from a list of measured and predicted phases of these elements, in the same method. Most of those were relaxed by a learned potential and then loosely by DFT, which in a few left the potential's cell as it was.", "The energies of the metals with a U, and of O₂, F₂ and Cl₂, each have a shift that is fitted to measured formation enthalpies.", "The formation energy is relative to hcp Dy (taken without spin, though weak 5d moments would lower that metal by about 20 meV per atom in r²SCAN with 4f frozen), Cr's fitted energy and O₂'s fitted energy.", "Dy is calculated as trivalent, with its 4f electrons held in the core, so their moment and levels are left out. Its PAW file is pslibrary's, regenerated with an added f projector that was set by agreement with VASP.", "Holding 4f in the core leaves false steps in formation energy from one lanthanide to the next. In our tests against measurement, and relative to La₂O₃, the sesquioxides in plain r²SCAN are bound too weakly by 0.4 eV for each Pr, 0.25 for Nd and 0.1 for Sm, and too strongly by up to 0.1 for Tb to Er and 0.2 for Tm. Gd's and Lu's, with 4f in the valence, are 0.15 and 0.2 too weak on that scale. The steps are smaller in alloys. The energy above the hull mostly cancels these steps. A frozen 4f shell overstates the lanthanides' contraction. In our r²SCAN tests against measured cells, insulators' volumes were typically 2% too large with Pr or Nd and 1 to 2% too small with Dy to Tm, against 0.5% too large with Y, La or Lu.", "r²SCAN+U can choose the wrong magnetic order, or give one to a crystal that really has none.", "With a U, an order of the d orbitals can distort a crystal far more than it really does."], "caution": "Some of these results are doubtful; see the notes after them.", "structure": {"cell": {"a": 7.106, "c": 6.232}, "sites": [["Dy", "4a", 0, 0, 0], ["Cr", "4b", 0, 0, 0.5], ["O", "16g", 0.005, 0.6829, 0.9243]], "relaxed_in": "r²SCAN+U (U = 1 eV on Cr)", "before_relaxation": {"source": "a measured one from the Crystallography Open Database", "space_group": "Imma", "cell": {"a": 7.114, "b": 7.173, "c": 6.268}, "sites": [["Dy", "4e", 0, 0.25, 0.125], ["Cr", "4e", 0, 0.25, 0.625], ["O", "8h", 0, 0.055, 0.785], ["O", "8i", 0.196, 0.25, 0.438]]}}, "values": {"formation_energy_eV_per_atom": -2.815, "energy_above_hull_meV_per_atom": 0, "band_gap_eV": 0.39, "gap_is_direct": false, "least_direct_gap_eV": 0.62, "density_g_per_cm3": 5.88, "volume_Å3_per_atom": 13.11, "magnetic_order_without_4f_moments": "ferromagnetic", "kind_of_order_is_decided_in_this_method": true, "net_moment_without_4f_moments_μB_per_formula_unit": 1.0, "dimensions_of_bonding": 3, "is_polar": false, "nearest_neighbours_Å": {"Cr–O": 1.69, "Dy–O": 2.3}, "neighbours": {"Dy": "8 O (4 at 2.30 and 4 at 2.41 Å)", "Cr": "4 O at 1.69 Å [CrO₄ tetrahedron, angles 100 to 116°]", "O": "1 Cr at 1.69 Å and 2 Dy at 2.30 and 2.41 Å"}, "shortest_distances_of_other_pairs_Å": {"Dy–Cr": 3.12, "Dy–Dy": 3.88, "Cr–Cr": 3.88}, "lowest_mixture_of_other_formulas": [{"formula": "Dy2Cr3O12", "space_group": "Fddd", "share_of_atoms": 0.472, "formation_energy_eV_per_atom": -2.416, "structure_is_by_analogy": true}, {"formula": "DyCrO3", "space_group": "Pnma", "share_of_atoms": 0.278, "formation_energy_eV_per_atom": -3.259, "structure_is_from": "the Materials Project"}, {"formula": "Dy2CrO6", "space_group": "C2/c", "share_of_atoms": 0.25, "formation_energy_eV_per_atom": -3.022, "structure_is_by_analogy": true}], "energy_above_that_mixture_meV_per_atom": -14}, "measured": ["Measured at an unlisted temperature, in space group I4_1/amd: a = 7.143 Å and c = 6.274 Å (Comptes Rendus Hebdomadaires des Seances de l'Academie des Sciences 259, 411, 1964; COD 1008138). The relaxed volume is 1.7% smaller. The relaxed crystal is less symmetric than the measured one: its cell's shape differs by strains of up to 0.1%, and its atoms are displaced by up to 0.05 Å.", "The calculation began from the structure of COD 1526801 (Journal of Solid State Chemistry 160, 362, 2001).", "Measured on DyCrO4 (I41/amd): volume 13.34 Å³/atom (diffraction)."], "notes_on_the_results": {"notes": ["DFT reaches this structure both by itself and after a learned potential has taken the relaxation's first steps. No distortion of lower symmetry was looked for, except any that an order of spins or orbitals brings, so the crystal may be unstable against one.", "The crystal's structure is within 0.1 Å of space group I4_1/amd.", "The crystal's relaxation began in space group Imma with 12 atoms in the primitive cell, and didn't keep that symmetry.", "Through its 8 O, Dy shares edges with 4 Dy and 2 Cr, and corners with 4 Cr. Through its 4 O, Cr shares edges with 2 Dy, and corners with 4 Dy.", "Another structure of this formula, in space group I4_1/amd too but with its atoms arranged differently, lies 6 meV per atom above the crystal.", "Occupations of the d shells' natural orbitals, out of 1 for each spin, with U = 1 eV on Cr: Cr, majority 0.95, 0.45, 0.43, 0.40, 0.38 and minority 0.38, 0.36 × 2, 0.32, 0.25.", "The electrons with a U may settle in several states, and this is the lowest that a search found in this cell. The orbitals with a U have less symmetry than the starting structure, and the atoms were free to follow.", "The band gap is indirect, from a point near k = (0.48, 0.48, 0.44) to a point near k = (0.22, 0.22, 0). Both edges of the gap belong to the majority spin. The least direct gap within one spin lies at a point near k = (0.33, 0.33, 0.22). Here k is in the reciprocal axes of the conventional cell.", "In our tests on oxides of tetravalent or pentavalent Cr, so narrow a gap in r²SCAN with a U was typically a quarter of HSE06's. So it may be several times too narrow, though the only one that we could set against measurement was too wide."]}, "run_times": {"relaxation_and_ground_state": ["Our DFT code, r²SCAN+U single point, 17 runs: from 11 s (12 atoms, 32 k-points, spin-polarised, light settings) to 64 s (12 atoms, 256 k-points, spin-polarised) on 4 vCPUs (AMD EPYC), summing to 7.0 min.", "Our DFT code, r²SCAN+U single point, 8 runs (spin-polarised, light settings): from 13 s (12 atoms, 192 k-points) to 48 s (48 atoms, 32 k-points) on 16 vCPUs (AMD EPYC), summing to 3.5 min.", "Our DFT code, r²SCAN+U search for the lowest filling of the orbitals, 4 runs (12 atoms, 16 k-points, spin-polarised, light settings): 8 to 85 s each on 4 vCPUs (AMD EPYC), summing to 3.5 min.", "Our DFT code, r²SCAN+U relaxation, 10 runs (spin-polarised): from 16 s (12 atoms, 256 k-points, 2 steps) to 1.9 min (48 atoms, 36 k-points, 8 steps) on 16 vCPUs, summing to 7.8 min.", "Our DFT code, r²SCAN+U single point with band energies, 2 runs (12 atoms, 256 k-points, spin-polarised): 18 s (bands at 66 k-points) and 26 s (bands at 159 k-points) on 16 vCPUs (AMD EPYC).", "Together these used 3.9 vCPU-hours."]}}